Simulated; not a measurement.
{"formula": "Mg2CoGe", "space_group": "P6_3/mmc", "property": "optical response and colour of a metal", "method": {"name": "r²SCAN", "program": "dft", "known_error": "In our tests on 21 metals, its reflectance near 633 nm missed the measured one by 4 percentage points in the median, but by 19 to 28 in copper, TiN and AuAl₂, and in an earlier test by 38 in VN."}, "notes": ["The spectrum is that of independent particles, without local fields or spin–orbit coupling. The free electrons' damping isn't calculated, but taken as 0.1 eV. The transitions between bands are smeared by 0.1 eV, and their lifetimes, which would smooth peaks and dips, are left out.", "A reflectance is a flat surface's at normal incidence, and the colour is that of its mirror reflection in daylight. They and ε are means over polarisations. The film is free-standing and has that mean ε, and the sunlight is AM1.5G. The sphere is far smaller than the wavelength, and a value for a range is a mean over photon energy. The dip is the lowest clear local minimum from 390 to 750 nm, and its place is only rough.", "The lowest plasmon is taken as the first energy at which ε₁ rises through zero with an ε₂ under 2, or under 5 if that zero is sharp. The strongest peak of energy loss can lie far higher. Over 8 eV ε₁ often grazes zero, so the plasmon can be many eV wide, and another zero could have counted. Its energy hasn't been tested against measurement.", "The remaining notes are on the crystal's structure and ground state.", "r²SCAN puts the magnetic metals Cr, Fe and Co too low in energy beside many of their compounds, so one that has been made can seem unstable, most of all where that element is among its competing phases."], "values": {"unscreened_plasma_energy_of_free_electrons_eV": 4.21, "least_unscreened_plasma_energy_over_polarisations_eV": 0.82, "polarisation_of_plasmon_and_onset": "across c", "lowest_plasmon_eV": 15.69, "interband_onset_eV": null, "reflectance_percent": {"450 nm": 44, "550 nm": 44, "633 nm": 57, "650 nm": 57}, "permittivity_at_633_nm": {"ε1": 3.2, "ε2": 14}, "dip_in_reflectance": {"wavelength_nm": 480, "reflectance_percent": 41}, "interband_ε2": {"0.5 eV": 7.4, "0.75 eV": 31, "1 eV": 19, "1.25 eV": 15, "1.5 eV": 23, "2 eV": 14, "3 eV": 20, "5 eV": 8.0}, "colour_CIELAB": {"L*": 74, "a*": 8, "b*": 2, "C*": 8}, "sunlight_absorbed_by_an_opaque_piece_percent": 46, "daylight_through_a_10_nm_film_percent": 31, "width_of_hyperbolic_range_eV": 0.22, "absorption_of_a_small_sphere_in_water_um2_per_um3": {"400 to 700 nm": 14, "700 to 1350 nm": 4.3}, "mean_interband_ε2_from_800_to_2500_nm": 21}, "structure": {"cell": {"a": 4.101, "c": 8.888}, "sites": [["Mg", "4f", "1/3", "2/3", 0.5871], ["Co", "2c", "1/3", "2/3", 0.25], ["Ge", "2b", 0, 0, 0.25]], "relaxed_in": "r²SCAN", "starting_structure": "a calculated one from the Alexandria database"}, "ground_state": {"method": "r²SCAN", "program": "dft", "energy_above_hull_meV_per_atom": 139, "magnetic_order": "none"}, "notes_on_the_results": {"notes": ["The free electrons' plasma energy is 4.21 eV (5.1 across c and 0.8 along c). The plasmon is given for light polarised across c, where the crystal conducts best. That polarisation's ε₁ first rises through zero at 1.32 eV, but with an ε₂ of 22 that is too damped to count as a plasmon. The lowest zero that is sharp, or has little loss, is the plasmon at 15.69 eV.", "Up to 8 eV, the mean ε₂ of the transitions between bands has local peaks of 30 at 0.8 eV, 24 at 1.5 eV and 20 at 3.0 eV. For light polarised across c, the ε₂ of the transitions between bands is already over 1 at 0.3 eV, the lowest energy that is looked at, so no onset is given. A clear window, in which it stays under 1 just above the plasmon, is looked for only where the plasmon lies under 5 eV.", "At 633 nm, by axis, ε is −7.1 + 12i across c and 24 + 17i along c. Depending on the polarisation, it reflects 60% across c and 49% along c, a contrast of 11 points.", "Between 0.5 and 5 eV, a small sphere of it in water absorbs with its most prominent peak at 2.12 eV, where its cross-section for each volume is 17 μm² per μm³ and ε is −1.8 + 9.6i for the polarisation that absorbs most. By 5 eV that cross-section has risen further, to 68. The sphere's plasmon needs ε₁ near −3.5 and a small ε₂.", "From 0.3 eV, the lowest energy that is looked at, to 0.52 eV the crystal is hyperbolic: ε₁ is negative for one polarisation and positive for another, and in both larger in size than ε₂. The loss matters least at 0.38 eV, where ε is −129 + 47i across c and 14 + 1.3i along c. Its upper end is set by the negative ε₁, and just beyond it ε is −33 + 33i across c."]}, "run_times": {"this_property": ["r²SCAN single point with independent-particle optics (8 atoms, 605 k-points, 102 bands, k·p interpolation between the k-points): 52 s on 4 vCPUs (AMD EPYC)."]}}